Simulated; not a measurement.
{"material": "amorphous SiO₂/largely crystalline HfO₂ with an oxide layer of 75% Th and 25% Ba", "family": "dipole layers between amorphous silica and largely crystalline hafnia", "design": {"dopant": "Th", "codopant": "Ba", "share": 25}, "added_cations_1e14_per_cm2": {"Ba": 1.81, "Th": 5.44}, "method": "Learned potentials made this structure. NEP89 quenched the two films, and PET-MAD relaxed them, and then, with every mass set to 25 u, melted the middle of the stack at 5000 K, held it at 3200 K for 4.5 ps, cooled it to 1400 K in 9 ps and then to 100 K, and relaxed it. r²SCAN at 500 eV (PAW, Γ point, dipole correction) then relaxed it for up to 12 steps, towards 0.12 eV/Å. Atoms tagged 0 stayed where the potentials put them, and those tagged 2 moved as one body. The undoped stacks' and crystalline oxides' values were calculated beforehand in the DFT code, with the same PAW files. A threshold shift is the vacuum step of a blank, which is the same stack with a layer of HfO₂, less this stack's.", "check_against_measurements": "This method missed its check: for six elements, differences between mean shifts were 0.32 V off, where 0.25 was allowed and predicting no change gives 0.44. That supports a large change's direction, and not its size. The other quantities are unchecked. No measured shift was compared for Ba. No measured shift was compared for Th.", "limits": "There is no silicon channel, gate metal or fixed charge, and the layer was put at the interface by hand. The potentials have no explicit long-range electrostatics. PET-MAD's energies favour large dipoles more than r²SCAN's do, so it probably exaggerates differences between layers. The slab's free faces can set its gap. The melt's height is fixed by an assumed volume for each oxide, which the added thickness mostly repeats.", "note": "This is one small glass. Its step scatters from glass to glass by 0.6 to 1.2 V, depending on the layer, so only the mean of many is a prediction. A state's shares are as the DFT code divides it among the atoms, and another division would give other shares.", "zero_of_the_shifts": "The blank only adds HfO₂ to HfO₂, which should shift nothing, yet its vacuum step lies 0.26 ± 0.05 V from that of the stack with no layer, for an unknown cause. So the zero of these shifts is unsure by about that much, and those from the blank were mostly more negative than the measured ones.", "threshold_shift_of_all_cells_V": {"mean": -0.793, "standard_error": 0.072, "cells": 128, "mean_from_the_stack_with_no_layer": -0.529}, "r2SCAN": {"vacuum_step_hafnia_less_silica_eV": -1.823, "slab_gap_eV": 3.832, "highest_filled_state_shares": {"Si": 0.04, "O": 0.94, "Hf": 0.0, "Th": 0.0, "Ba": 0.01}, "lowest_empty_state_shares": {"Si": 0.0, "O": 0.39, "Hf": 0.61, "Th": 0.0, "Ba": 0.0}, "threshold_shift_V": -0.269, "largest_force_left_eV_per_angstrom": 0.057, "dopants": {"Ba": {"effective_coordination_number": 5.96, "oxygen_bond_angstrom": 2.745, "share_of_its_oxygens_on_Si": 0.73, "share_of_its_oxygens_on_Hf": 0.36}, "Th": {"effective_coordination_number": 5.8, "oxygen_bond_angstrom": 2.347, "share_of_its_oxygens_on_Si": 0.66, "share_of_its_oxygens_on_Hf": 0.38}}, "Si_O_Si_bridges": 36, "oxygens_on_one_Si": 24, "O_O_bonds": 0}, "structure_from_the_learned_potentials": {"cell_angstrom": [10.5, 10.5, 30.0], "elements": "Si O Si Si Si O O O O Si O O Si O O O O O Si O O Si O O Si Si O Si O Si O O O O Si O O Si O Si O O O Si Si O Si Si Si O Si O O O Si O O O O O O O O Si O O O O O Si O O O Hf Hf Hf Hf Hf Hf O Hf O Hf O O O O O Hf Hf O O O O Hf O O O Hf O O O O O Hf O O O O Hf Hf Hf Hf O O O O O O O O Hf O Hf O O O Hf O O O O Hf O O O O Hf O Hf O O Hf O O O O O O O O O Th Th O Ba O Th O Th Th O O Th Ba O", "tags": "1111011000111011111000110010011000100100011110010011110001100100001101111212212111112121222112222111121212112122121122111121122111221122222212221111111111111111111111", "positions_angstrom": [[5.4, 8.496, 15.982], [1.716, 9.478, 13.962], [2.612, 7.857, 9.484], [8.446, 8.688, 11.923], [8.864, 7.868, 6.477], [8.087, 10.224, 12.342], [7.168, 7.826, 12.368], [5.533, 2.681, 6.814], [7.373, 4.471, 6.174], [2.384, 2.802, 9.03], [9.324, 9.316, 15.353], [9.29, 3.727, 10.31], [4.646, 4.518, 11.851], [10.433, 10.126, 8.705], [2.074, 7.541, 10.961], [8.758, 1.177, 9.897], [5.562, 7.287, 17.143], [3.25, 1.569, 9.74], [7.712, 7.482, 9.462], [9.747, 3.645, 5.526], [7.304, 3.575, 8.618], [9.928, 2.061, 5.906], [5.128, 4.904, 10.329], [10.334, 6.763, 15.214], [4.35, 5.27, 8.934], [6.373, 3.944, 7.325], [9.904, 8.424, 12.637], [0.784, 9.171, 7.693], [3.167, 4.187, 8.815], [5.414, 6.069, 14.321], [0.55, 5.013, 12.228], [6.188, 0.344, 5.796], [8.029, 0.079, 7.641], [1.421, 7.861, 8.379], [1.638, 3.867, 11.808], [2.064, 2.247, 7.567], [4.922, 0.519, 8.148], [1.605, 2.857, 14.676], [10.311, 8.581, 6.556], [8.949, 4.845, 6.307], [3.718, 6.763, 9.014], [10.381, 8.271, 17.521], [5.725, 7.641, 14.573], [8.518, 4.531, 9.166], [4.23, 0.274, 9.591], [1.906, 10.106, 7.01], [2.13, 1.106, 6.433], [8.896, 2.311, 11.018], [5.07, 1.144, 6.648], [5.334, 5.141, 7.666], [3.304, 9.153, 14.168], [3.43, 9.296, 9.625], [5.259, 0.078, 10.839], [7.992, 5.912, 9.795], [7.746, 10.481, 6.035], [3.649, 1.097, 5.85], [9.071, 6.394, 5.802], [1.837, 2.813, 13.04], [6.182, 7.836, 9.799], [9.815, 1.931, 7.535], [0.899, 1.515, 5.435], [5.309, 5.81, 12.685], [9.45, 4.824, 7.864], [9.256, 0.728, 8.474], [8.181, 7.773, 7.962], [7.981, 8.925, 5.596], [3.03, 4.756, 11.813], [7.479, 2.579, 11.725], [8.751, 1.072, 5.318], [9.614, 7.926, 16.107], [8.702, 8.41, 10.353], [1.418, 3.187, 10.312], [3.785, 8.828, 18.866], [7.092, 9.21, 24.253], [5.39, 7.654, 19.295], [8.842, 6.626, 23.154], [5.34, 1.374, 23.151], [3.548, 5.005, 20.54], [5.34, 6.624, 23.155], [4.064, 5.562, 14.995], [7.186, 4.961, 20.653], [7.305, 8.776, 19.258], [0.188, 5.062, 16.791], [3.531, 3.611, 18.978], [1.839, 0.005, 24.622], [5.822, 3.858, 17.6], [0.095, 5.218, 22.675], [10.316, 5.895, 18.815], [0.091, 9.213, 24.254], [1.84, 6.624, 23.158], [0.087, 10.467, 22.669], [10.06, 8.634, 19.989], [1.856, 6.311, 20.905], [3.589, 10.462, 22.667], [0.091, 3.961, 24.255], [7.092, 2.488, 22.863], [1.838, 2.811, 24.679], [5.349, 9.13, 20.774], [7.076, 5.369, 16.945], [1.92, 9.197, 20.58], [7.125, 6.07, 18.95], [8.842, 8.062, 24.681], [1.89, 1.187, 21.021], [5.34, 0.003, 24.624], [6.981, 10.433, 20.502], [0.092, 7.743, 22.863], [6.295, 9.776, 16.188], [8.749, 4.38, 16.654], [8.839, 0.004, 24.628], [3.629, 10.223, 20.489], [8.842, 1.375, 23.153], [3.591, 9.211, 24.252], [0.181, 10.426, 20.55], [1.84, 8.065, 24.682], [5.315, 1.186, 20.994], [5.492, 3.841, 20.563], [7.093, 10.461, 22.668], [3.59, 7.737, 22.866], [3.358, 7.714, 13.31], [1.2, 3.588, 17.678], [1.875, 6.198, 17.056], [5.255, 2.4, 19.187], [0.09, 2.495, 22.861], [1.834, 2.286, 19.172], [3.598, 1.144, 18.975], [7.092, 7.737, 22.864], [8.838, 5.253, 24.625], [8.854, 7.481, 18.978], [8.811, 0.701, 20.997], [3.794, 6.207, 18.972], [5.341, 2.811, 24.678], [3.587, 5.21, 22.672], [10.452, 4.943, 20.611], [1.598, 3.799, 20.53], [7.088, 5.211, 22.67], [3.59, 2.488, 22.864], [5.339, 5.252, 24.628], [3.589, 3.959, 24.255], [8.842, 2.812, 24.681], [1.838, 1.376, 23.15], [8.805, 3.841, 20.444], [5.341, 8.062, 24.678], [7.091, 3.959, 24.253], [1.84, 5.254, 24.634], [4.455, 10.0, 13.347], [6.792, 1.168, 18.911], [8.798, 6.423, 20.98], [8.352, 7.137, 16.88], [6.671, 5.25, 14.957], [0.474, 1.732, 15.012], [5.044, 3.136, 12.536], [7.908, 1.559, 14.336], [1.207, 7.064, 12.987], [5.125, 8.236, 11.685], [9.966, 1.946, 12.156], [8.818, 4.084, 13.745], [3.788, 8.895, 15.707], [6.214, 1.216, 12.923], [2.977, 2.782, 15.511], [1.807, 7.66, 18.868], [3.458, 4.56, 16.83], [0.89, 4.31, 15.031], [0.368, 0.972, 18.864], [10.052, 0.237, 13.681], [8.225, 0.798, 16.846], [5.342, 6.378, 20.992]]}, "structure_after_r2SCAN": {"cell_angstrom": [10.5, 10.5, 30.0], "elements": "Si O Si Si Si O O O O Si O O Si O O O O O Si O O Si O O Si Si O Si O Si O O O O Si O O Si O Si O O O Si Si O Si Si Si O Si O O O Si O O O O O O O O Si O O O O O Si O O O Hf Hf Hf Hf Hf Hf O Hf O Hf O O O O O Hf Hf O O O O Hf O O O Hf O O O O O Hf O O O O Hf Hf Hf Hf O O O O O O O O Hf O Hf O O O Hf O O O O Hf O O O O Hf O Hf O O Hf O O O O O O O O O Th Th O Ba O Th O Th Th O O Th Ba O", "tags": "1111011000111011111000110010011000100100011110010011110001100100001101111212212111112121222112222111121212112122121122111121122111221122222212221111111111111111111111", "positions_angstrom": [[5.286, 8.64, 15.892], [1.636, 9.647, 13.907], [2.611, 7.855, 9.476], [8.415, 8.758, 11.912], [8.864, 7.868, 6.477], [8.085, 10.306, 12.308], [7.128, 7.916, 12.362], [5.533, 2.681, 6.814], [7.373, 4.471, 6.174], [2.384, 2.802, 9.03], [9.162, 9.47, 15.246], [9.292, 3.764, 10.29], [4.606, 4.569, 11.833], [10.433, 10.126, 8.705], [2.068, 7.545, 10.945], [8.769, 1.199, 9.895], [5.399, 7.449, 17.067], [3.235, 1.564, 9.747], [7.686, 7.508, 9.457], [9.747, 3.645, 5.526], [7.304, 3.575, 8.618], [9.928, 2.061, 5.906], [5.129, 4.884, 10.318], [10.185, 6.921, 15.163], [4.35, 5.27, 8.934], [6.373, 3.944, 7.325], [9.87, 8.47, 12.615], [0.784, 9.171, 7.693], [3.167, 4.187, 8.815], [5.276, 6.184, 14.258], [0.502, 5.066, 12.17], [6.188, 0.344, 5.796], [8.029, 0.079, 7.641], [1.421, 7.861, 8.379], [1.597, 3.913, 11.785], [2.064, 2.247, 7.567], [4.922, 0.519, 8.148], [1.502, 3.019, 14.694], [10.311, 8.581, 6.556], [8.949, 4.845, 6.307], [3.718, 6.763, 9.014], [10.208, 8.492, 17.423], [5.611, 7.755, 14.5], [8.504, 4.558, 9.156], [4.22, 0.282, 9.578], [1.906, 10.106, 7.01], [2.13, 1.106, 6.433], [8.862, 2.364, 10.991], [5.07, 1.144, 6.648], [5.334, 5.141, 7.666], [3.212, 9.295, 14.091], [3.42, 9.306, 9.615], [5.259, 0.095, 10.812], [7.972, 5.936, 9.79], [7.746, 10.481, 6.035], [3.649, 1.097, 5.85], [9.071, 6.394, 5.802], [1.794, 2.918, 13.071], [6.153, 7.849, 9.777], [9.815, 1.931, 7.535], [0.899, 1.515, 5.435], [5.232, 5.905, 12.631], [9.45, 4.824, 7.864], [9.256, 0.728, 8.474], [8.181, 7.773, 7.962], [7.981, 8.925, 5.596], [2.993, 4.801, 11.776], [7.434, 2.633, 11.668], [8.751, 1.072, 5.318], [9.446, 8.099, 16.016], [8.663, 8.458, 10.342], [1.413, 3.185, 10.313], [3.63, 9.075, 18.786], [6.921, 9.49, 24.162], [5.234, 7.902, 19.209], [8.671, 6.906, 23.063], [5.168, 1.654, 23.06], [3.38, 5.254, 20.459], [5.169, 6.903, 23.064], [3.89, 5.705, 14.876], [7.024, 5.214, 20.575], [7.14, 9.019, 19.175], [0.029, 5.287, 16.719], [3.367, 3.849, 18.929], [1.668, 0.284, 24.531], [5.658, 4.081, 17.553], [-0.076, 5.497, 22.584], [10.156, 6.142, 18.734], [-0.08, 9.492, 24.163], [1.669, 6.904, 23.067], [-0.084, 10.746, 22.579], [9.886, 8.911, 19.871], [1.681, 6.573, 20.818], [3.417, 10.741, 22.576], [-0.08, 4.24, 24.165], [6.92, 2.767, 22.773], [1.667, 3.09, 24.588], [5.189, 9.39, 20.691], [6.946, 5.548, 16.889], [1.75, 9.467, 20.482], [6.966, 6.309, 18.874], [8.671, 8.341, 24.59], [1.714, 1.456, 20.936], [5.169, 0.282, 24.533], [6.817, 10.69, 20.402], [-0.08, 8.023, 22.772], [6.198, 9.904, 16.084], [8.614, 4.569, 16.61], [8.667, 0.283, 24.537], [3.468, 10.476, 20.392], [8.671, 1.654, 23.062], [3.42, 9.49, 24.161], [0.006, 10.685, 20.461], [1.669, 8.344, 24.591], [5.147, 1.448, 20.908], [5.341, 4.098, 20.48], [6.921, 10.74, 22.577], [3.419, 8.016, 22.775], [3.259, 7.847, 13.271], [1.039, 3.843, 17.637], [1.726, 6.428, 17.002], [5.092, 2.644, 19.102], [-0.081, 2.774, 22.77], [1.673, 2.527, 19.089], [3.432, 1.384, 18.881], [6.92, 8.017, 22.774], [8.666, 5.532, 24.534], [8.686, 7.724, 18.89], [8.64, 0.974, 20.91], [3.623, 6.45, 18.902], [5.17, 3.09, 24.587], [3.416, 5.489, 22.581], [10.292, 5.203, 20.529], [1.422, 4.053, 20.452], [6.917, 5.491, 22.579], [3.418, 2.767, 22.773], [5.167, 5.532, 24.537], [3.418, 4.239, 24.164], [8.671, 3.091, 24.59], [1.667, 1.656, 23.059], [8.643, 4.107, 20.365], [5.17, 8.341, 24.587], [6.92, 4.238, 24.162], [1.669, 5.533, 24.544], [4.375, 10.117, 13.284], [6.618, 1.396, 18.814], [8.636, 6.69, 20.895], [8.185, 7.327, 16.793], [6.505, 5.358, 14.932], [0.36, 1.908, 15.018], [5.021, 3.226, 12.573], [7.857, 1.682, 14.301], [1.15, 7.092, 12.961], [5.074, 8.305, 11.647], [9.93, 2.055, 12.146], [8.708, 4.137, 13.706], [3.682, 9.045, 15.636], [6.186, 1.275, 12.895], [2.844, 2.976, 15.584], [1.643, 7.914, 18.778], [3.315, 4.819, 16.792], [0.801, 4.499, 14.993], [0.202, 1.214, 18.773], [10.042, 0.349, 13.634], [8.129, 0.941, 16.782], [5.182, 6.647, 20.913]]}, "run_times": ["melt and quench of 2 cells with the learned potential PET-MAD, 64 runs (166 atoms): 2,287 to 4,981 s each on 4 vCPUs (AMD EPYC, Intel Xeon).", "r²SCAN relaxation, 128 runs (166 atoms): 161 to 1,592 s each on 16 vCPUs (AMD EPYC, Intel Xeon).", "HSE06 single point, 4 runs (166 atoms): 442 to 631 s each on 16 vCPUs (AMD EPYC)."]}